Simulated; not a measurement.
{"formula": "SeO2", "space_group": "Pmc2_1", "property": "piezoelectric response", "method": {"name": "r²SCAN+rVV10, from the Berry phases and stresses of strained cells, the Born charges and the vibrations at Γ, at 0 K, with the response to a field in r²SCAN", "program": "dft", "known_error": "In our tests of r²SCAN on three crystals like wurtzite, d₃₃ was 2 to 20% from the measured one, and a soft crystal's coefficients, or those whose electrons' and atoms' parts largely cancel, can be much further off."}, "notes": ["The coefficients are the independent ones of one domain, in Voigt's notation, with x along a and y in the plane of a and b. e is for a held strain, and d for a free crystal. Both change sign in the inverted crystal.", "The remaining notes are on the crystal's structure and ground state.", "A crystal with this formula and space group has been made, but this one began from another, predicted structure, and needn't have the same arrangement of atoms.", "The gap in r²SCAN+rVV10 is typically 20 to 30% too narrow, by our tests."], "caution": "The crystal's structure or ground state is in some doubt; see the notes after the results.", "values": {"largest_longitudinal_e_C_per_m2": 1.09, "largest_longitudinal_d_pC_per_N": 37.0, "largest_shear_d_pC_per_N": 68.1, "size_of_hydrostatic_d_pC_per_N": 23.7, "largest_longitudinal_g_mV_m_per_N": 426, "largest_thickness_coupling_k2_percent": 27.8, "largest_shear_thickness_coupling_k2_percent": 27.5, "largest_clamped_film_e31f_C_per_m2": 0.53, "largest_harvesting_figure_GPa": 2.5, "e_C_per_m2": {"e15": 0.89, "e24": 0.34, "e31": 0.55, "e32": 0.14, "e33": 0.77}, "d_pC_per_N": {"d15": 68.1, "d24": 33.4, "d31": 2.9, "d32": -11.5, "d33": 32.3}, "elastic_constants_GPa": {"C11": 146, "C12": 13.8, "C13": 8.8, "C22": 54.9, "C23": 22.7, "C33": 31.1, "C44": 10.1, "C55": 13.0, "C66": 17.2}}, "structure": {"cell": {"a": 5.081, "b": 4.496, "c": 14.603}, "sites": [["Se", "2a", 0, -0.0423, 0], ["Se", "2a", 0, 0.5254, 0.2521], ["Se", "2b", 0.5, 0.0875, 0.8103], ["Se", "2b", 0.5, 0.335, 0.0629], ["O", "2a", 0, 0.1737, 0.2781], ["O", "2a", 0, 0.3976, 0.52], ["O", "2b", 0.5, -0.0574, 0.9124], ["O", "2b", 0.5, 0.5252, 0.6658], ["O", "4c", 0.249, 0.0593, 0.0831], ["O", "4c", 0.2502, 0.6367, 0.3327]], "relaxed_in": "r²SCAN+rVV10", "starting_structure": "a calculated one from the Alexandria database"}, "ground_state": {"method": "r²SCAN+rVV10", "program": "dft", "energy_above_hull_meV_per_atom": 0, "magnetic_order": "none"}, "notes_on_the_results": {"notes": ["The longitudinal e is largest in size along (x, y, z) = (0.71, 0.00, 0.71), at +1.09 C/m². Of that, −0.45 comes from the electrons with the atoms held, and +1.54 from the atoms' shifts.", "A plate's most nearly longitudinal thickness vibration has a coupling k² of up to 27.8%, with the plate's normal along (x, y, z) = (0.22, 0.00, 0.97). Along it, the static permittivity with the cell held is 6.4, and the stiffness against stretching is 32 GPa. A shear thickness vibration's k² is up to 27.5%, with the normal along a. Its motion is along (x, y, z) = (0.00, 0.00, 1.00), with an e of 0.89 C/m² in size and a stiffness at zero field of 13.0 GPa. The static permittivity along that normal is 18.0.", "In a film that its substrate holds in the plane, the transverse coefficient e₃₁,f, which is the charge on its faces for a stretch in the plane, is up to 0.53 C/m² in size, with the film's normal along (x, y, z) = (0.77, 0.08, 0.63). With that normal, e₃₁,f is −0.53 C/m² for a stretch along (x, y, z) = (−0.60, 0.44, 0.67), against −0.50 for one across that. Of the −0.53, +0.46 comes from the electrons with the atoms held, and −0.99 from the atoms' shifts, to which the vibration at 263 cm⁻¹ (84% O and 16% Se, by kinetic energy) gives −0.82. The harvesting figure e₃₁,f²/ε is up to 2.5 GPa, with the normal along c, where e₃₁,f is 0.42 C/m² in size and the film's relative permittivity is 7.9.", "In size, the largest longitudinal d is 37.0 pC/N, along (x, y, z) = (0.62, 0.00, 0.78). The largest voltage coefficient g of a plate with electrodes on its faces, which is d over the free crystal's permittivity, both along its normal, is 426 mV m/N, along c. The largest shear coefficient of any cut is 68.1 pC/N in size, with the field along a, and the shear in a plane that contains the field. The hydrostatic coefficient, which is the polarisation that an equal pressure on all sides gives, is 23.7 pC/N in size. For a field along the polar axis, in whichever sense gives the larger result, the least of the three principal strain coefficients is −11.5 pC/N.", "The remaining notes are on the crystal's structure and ground state.", "The crystal's relaxation moved far from the starting structure."]}, "run_times": {"this_property": ["r²SCAN+rVV10 finite-difference Γ-point phonons with their ground state (24 atoms, 32 k-points): 5.4 min on 16 vCPUs (Intel Xeon).", "r²SCAN DFPT permittivity and Born charges with their ground state (24 atoms, 32 k-points, further k-points of its own for the field's response): 15 s on 16 vCPUs (AMD EPYC).", "r²SCAN+rVV10 single point with Berry-phase polarisation (24 atoms, 60 k-points): 67 s on 4 vCPUs (Intel Xeon).", "r²SCAN+rVV10 single point with Berry-phase polarisation, 6 runs (24 atoms, 60 k-points): 10 to 33 s each on 16 vCPUs (Intel Xeon), summing to 1.9 min.", "Together these used 2.1 vCPU-hours."]}}